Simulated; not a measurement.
{"step": "SiHCl3* → SiCl3* + H*", "covered_by": "I*, 10 in the cell, or 6.5 a nm²", "face": "TaSi₂(10-12)", "about": "Part of a network of reactions for the thermal atomic layer deposition of TaSi2 on itself. The slab was cut from the crystal at rev-vdW-DF2's lattice (a = 4.800, c = 6.586 Å), and is 7.6 Å thick, with its lowest 52% of atoms held and Si outermost. In rev-vdW-DF2 it had the lowest surface energy of 24 endings of 6 low-index faces that aren't polar, each in its smallest cell, at chemical potentials midway between those of the film's equilibria with its two neighbouring solids. In rev-vdW-DF2's tests of this slab with Cl, CO and an adatom, a finer k-mesh than the energies' moved an energy of adsorption by up to 0.009 eV (0.6%), a wider cell (where the site was the same) by 0.01 eV (0.7%), and more held layers by 0.06 eV (3.8%), where the percentages are of those energies' mean size.", "method": "Plane-wave PAW DFT in our DFT code. rev-vdW-DF2 made the structures and vibrations, from starts that learned potentials proposed, and r²SCAN+rVV10, optB88-vdW and RPBE are single points on those structures. optB88-vdW is close kin to rev-vdW-DF2, so their agreement shows little. RPBE has no dispersion, so it binds large fragments too weakly, to the slab and to each other. A star marks what is adsorbed. Energies are electronic, with no zero-point energy unless they say so. PET-MAD ran with D3 dispersion. The slab is Ta27Si60, with its lowest 45 atoms held, in a cell of 1.53 nm² by 27.5 Å, with a dipole correction. Its k-mesh is 2×2 shifted for structures and 3×3 shifted for energies, which are extrapolated from a Gaussian smearing of 0.2 eV. Each energy had a search for lower electronic states. rev-vdW-DF2's also tested for a magnet, and the other methods have spin only where it found one. In a bond or a structure the slab's atoms are marked (s) and the layer's (l), and z is from the slab's highest atom under the layer alone. Atoms count as bonded within 1.22 times the sum of their covalent radii plus 0.1 Å, and hollows of different stacking aren't told apart. Wavenumbers are with the slab held still, so by the reduced mass the stretch of a bond to one of its atoms is too low, by up to about half where that atom is much the lighter. The layer is held still too, so the stretch of a heavy atom's bond to one of its light atoms can be several times too low. The layer's copies are spectators, and whatever the equation names is added to them. Every structure has that same count, which stay whole on the slab but are arranged anew, and its energy is taken against the layer alone, as its own search arranged it, which needn't be the lowest way. What is added can squeeze the spectators into the rest of a small cell, which can cost more than on a wide face at this coverage. Only a metal atom that is added, bare or in a complex, may bond to spectators, and not if one of its ligands is their like. Any other bond to one counts as another species, and so as another step. Whether such a layer would form, or last at a process's temperature, isn't tested here. Each reactant and product is at its lowest found, in a cell of its own with the whole layer. But SiHCl3* was sought by landing the free molecule, so a lower form may lie behind a barrier. A path may pass through such a form, and the values still count from the given one.", "the_layer_alone_in_rev-vdW-DF2": {"copies_by_their_bonds": {"I to 1 Si and 1 Ta": 5, "I to 1 Si": 4, "I to 1 Ta": 1}, "it_rebuilds_the_face": "It moves atoms of the slab by up to about 0.8 Å."}, "search": "The learned potential PET-MAD began 18 scans and 40 guesses with the bonds half made, tried tops in 112 further arrangements of the spectators, and refined the lowest. DFT tried 2 of its lowest paths, and a lower one may exist. Moves between sites, of the spectators too, are taken to be faster than the step.", "known_errors": ["Against 15 barriers of small molecules on Ru, Rh, Ir and NiAl, derived from measurements (three are those of functionals that match molecular beams, one of them RPBE), the mean absolute error was 0.41 eV (46% of the mean size) in rev-vdW-DF2, 0.50 (55%) in r²SCAN+rVV10, 0.35 (39%) in optB88-vdW and 0.16 (18%) in RPBE. On average rev-vdW-DF2 put the 7 from the gas 0.56 eV (77%) too low, the 5 splittings on the surface 0.29 eV (31%) too low and the 3 recombinations 0.28 eV (22%) too high. In rev-vdW-DF2, 29 differences between them of over 0.2 eV (0.87 on average) were 58% off, and 86% had the right sign. So rev-vdW-DF2 missed our pass mark (0.2 eV and 25%, with differences under 50% off and 85% right in sign). RPBE met it. Trends between faces are barely tested. No measured case had a halogen, a precursor or a large ligand, or was on Mo or a silicide.", "That check is of clean faces. Among spectators only two values were checked, water's binding among O on Ru and CO's barrier to burning among O on Rh (with 0.44 of a layer, against the measured 0.5), and the mean absolute error was 0.18 eV (20% of the mean size) in rev-vdW-DF2, 0.33 (37%) in r²SCAN+rVV10, 0.18 (21%) in optB88-vdW and 0.27 (30%) in RPBE. These are too few for a pass.", "A lower arrangement may exist. A fragment that is no step's reactant has seldom had such a start.", "Of 161 random states and tops on covered faces, a search twice as long from another seed found one lower by over 0.1 eV for 29 (18%), by 1.12 eV at most, and only a higher one for 25. It found one for 1 of the 2 that had none.", "In 14 random cases with no spin in the narrower cells, VASP's r²SCAN+rVV10 gave the saddles' heights over their two ends within 0.008 eV of this program's on average (1.0% of their mean size), and 0.04 eV at worst."], "outcome": "The top is a saddle that was converged on DFT's forces, with a negative curvature along its mode. DFT relaxations from its two sides gave the structures before and after it. Those could stop at 0.05 eV/Å, so either may be a shelf and no true minimum.", "top_above_the_reactants_eV": {"covered": {"rev-vdW-DF2": 2.99, "r²SCAN+rVV10": 3.29, "optB88-vdW": 3.16, "RPBE": 4.24, "range": "1.25 eV, 37% of their mean size (0.30 eV without RPBE)"}}, "top_above_the_free_molecule_eV": {"covered": {"rev-vdW-DF2": 2.6, "r²SCAN+rVV10": 2.83, "optB88-vdW": 2.69, "RPBE": 4.45, "range": "1.85 eV, 59% of their mean size (0.23 eV without RPBE)", "signs": "agree"}}, "rates": {"about": "By transition-state theory, at kT/h over the highest in free energy of the top and the two sides, with no tunnelling, diffusion or count of equivalent paths. Where two fragments meet, a constant is per site, and is to be multiplied by both coverages. The adsorbate's atoms vibrate harmonically on a rigid slab, with imaginary modes and those under 50 cm⁻¹ raised to that, which understates the entropy of what is loosely bound. They leave out the layer's own vibrations and the entropy of its arrangements. The products apart have no energy here, so no rise to them is counted.", "°C": [200, 300, 400], "forward": {"rev-vdW-DF2_zero_point_change_to_the_top_eV": -0.07, "rev-vdW-DF2_prefactor_over_the_top_at_300_°C_per_s": "2.4e+11", "log10_rate_constant_per_s": {"rev-vdW-DF2": [-19.7, -14.3, -10.4], "r²SCAN+rVV10": [-22.9, -16.9, -12.7], "optB88-vdW": [-21.5, -15.7, -11.7], "RPBE": [-33.1, -25.3, -19.8], "range": [13.4, 11.0, 9.4], "range_without_RPBE": [3.2, 2.6, 2.3]}}, "from_the_gas": {"about": "Of an ideal gas that is trapped at every collision, and then either leaves or takes this step, on 15 sites a nm². It assumes a free way to where the path begins, which may be a ready hole in the layer, so the real chance may be orders of magnitude lower.", "collisions_per_site_and_s_at_10_Pa": [6900.0, 6300.0, 5800.0], "log10_chance_per_collision_if_the_way_in_is_free": {"rev-vdW-DF2": [-32.2, -27.2, -23.7], "r²SCAN+rVV10": [-34.6, -29.2, -25.4], "optB88-vdW": [-33.1, -28.0, -24.4], "RPBE": [-51.8, -43.4, -37.5], "range": [19.6, 16.2, 13.8], "range_without_RPBE": [2.4, 2.0, 1.7]}}}, "in_rev-vdW-DF2": {"apart": {"SiHCl3*": "it lies clear of the slab", "H*": "H to 2 Ta"}, "along_the_path": {"before": {"eV_against_the_top_on_the_structures_mesh": -1.51, "parting_Si2–H3_Å": 1.48, "bonded": "it lies clear of the slab"}, "top": {"eV_against_the_top_on_the_structures_mesh": 0.0, "parting_Si2–H3_Å": 1.69, "bonded": "Si to 1 Ta; H to 1 Ta"}, "after": {"eV_against_the_top_on_the_structures_mesh": -0.25, "parting_Si2–H3_Å": 2.17, "bonded": "Si to 1 Ta; H to 1 Si and 1 Ta"}}, "at_the_top": {"bonds_to_the_slab_Å": {"Si2–Ta(s)": [3.05], "H3–Ta(s)": [1.93]}, "own_bonds_Å": {"Cl1–Si2": 2.07, "Si2–H3": 1.69, "Si2–Cl4": 2.06, "Si2–Cl5": 2.08}, "bader_charge_e": -0.37, "bader_charges_e": {"Cl1": -0.74, "Si2": 2.36, "H3": -0.53, "Cl4": -0.74, "Cl5": -0.72}, "work_function_eV": {"the_layer_alone": 4.92, "with_it": 4.89}, "wavenumbers_cm-1": "194i 59 78 84 97 114 160 177 216 322 431 498 537 823 1472", "to_the_nearest_spectators_Å": ["Cl4–I(l) 3.23", "Cl4–I(l) 3.27", "Cl5–I(l) 3.39"], "structure_Å": "Cl1 0.00 0.00 2.83; Si2 -1.64 -1.14 2.29; H3 -1.04 -2.07 1.01; Cl4 -3.36 -0.12 2.77; Cl5 -1.76 -2.57 3.79; Ta(s) -1.55 -1.46 -0.74; I(l) -6.34 0.79 1.92; I(l) -2.40 2.68 1.39; I(l) -4.01 -4.21 1.85"}}, "notes": ["On the clean face's lowest proposed path DFT found no saddle, as it only falls towards the products, so there is no top to compare.", "In RPBE the reactant lies above the free molecule at this structure, so barriers and rates from that state mean little there."], "doubts": ["Some of these results are doubtful; see the notes after them."], "notes_on_the_results": {"doubts": ["SiHCl3*, with the layer, moves an atom of the slab by about 0.88 Å, so it doesn't simply lie on the face as that was cut.", "In rev-vdW-DF2 1 of 6 starts of SiHCl3* didn't stay as they were. The lowest of those bonded to a spectator, or changed or pushed off one, 0.02 eV below the given state, which may be short-lived.", "In rev-vdW-DF2 3 of 5 starts of SiHCl3* on the clean face didn't stay as they were. The lowest of those became SiCl3* + H*, 0.55 eV below the given state, which may be short-lived.", "H*, with the layer, moves an atom of the slab by about 0.83 Å, so it doesn't simply lie on the face as that was cut.", "The top, with the layer, moves an atom of the slab by about 0.9 Å, so it doesn't simply lie on the face as that was cut."]}, "run_times": ["a search for a fragment's layers with the learned potential PET-MAD (103 atoms): 1,424 s on 16 vCPUs (AMD EPYC).", "anneals by molecular dynamics, and relaxations with a learned potential, and not DFT (97 atoms): 120 s on one shared H100.", "relaxations with a learned potential, and not DFT (97 atoms): 1 s on one shared H100.", "rev-vdW-DF2 relaxation of a slab in our DFT code, 5 runs (97 atoms): 125 to 314 s each on 16 vCPUs (AMD EPYC, Intel Xeon).", "rev-vdW-DF2 single point on a slab in our DFT code, with a search for lower electronic states, 4 runs (97 to 102 atoms): 62 to 442 s each on 16 vCPUs (AMD EPYC).", "a search for a fragment's poses with the learned potential PET-MAD (92 atoms): 491 s on 16 vCPUs (AMD EPYC).", "a search for a step's saddles with the learned potential PET-MAD, 2 runs (92 to 102 atoms): 1,798 to 2,038 s each on 16 vCPUs (AMD EPYC).", "a search for a fragment's poses among spectators with the learned potential PET-MAD (102 atoms): 587 s on 16 vCPUs (Intel Xeon).", "rev-vdW-DF2 search for a saddle and its ends in our DFT code, with the learned potential PET-MAD choosing the steps (102 atoms): 1,934 s on 16 vCPUs (AMD EPYC).", "r²SCAN+rVV10 single point on a slab in our DFT code, with a search for lower electronic states, 2 runs (97 to 102 atoms): 299 to 335 s each on 16 vCPUs (AMD EPYC, Intel Xeon).", "optB88-vdW single point on a slab in our DFT code, with a search for lower electronic states, 2 runs (97 to 102 atoms): 75 to 115 s each on 16 vCPUs (AMD EPYC).", "RPBE single point on a slab in our DFT code, with a search for lower electronic states, 2 runs (97 to 102 atoms): 93 to 117 s each on 16 vCPUs (AMD EPYC, Intel Xeon).", "rev-vdW-DF2 force constants of an adsorbate by finite differences in our DFT code (102 atoms): 776 s on 16 vCPUs (AMD EPYC)."]}